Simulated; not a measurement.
{"formula": "YRhIrGe2", "space_group": "P4/nmm", "property": "electric field gradients and quadrupole couplings", "method": {"name": "r²SCAN", "program": "dft", "known_error": "These runs use's own PAW data, which differ from the ground state's."}, "notes": ["The gradients are for atoms at rest. Vzz is the tensor's principal value of largest size. A coupling is the size of eQVzz/h, for the isotope's tabulated quadrupole moment Q (Stone, IAEA, INDC(NDS)-0833, 2021). A site's number counts its element's sites in the structure's order.", "Spin–orbit coupling is left out, which can move the gradients at and beside Ir. In our tests it moved some heavy elements' by next to nothing, and Bi's in Bi₂Se₃ by over half."], "caution": "Some of these results are doubtful; see the notes after them.", "structure": {"origin_choice": 2, "cell": {"a": 4.186, "c": 10.022}, "sites": [["Y", "2c", 0.25, 0.25, 0.2529], ["Rh", "2c", 0.25, 0.25, 0.6273], ["Ir", "2a", 0.75, 0.25, 0], ["Ge", "2b", 0.75, 0.25, 0.5], ["Ge", "2c", 0.25, 0.25, 0.8664]], "relaxed_in": "r²SCAN", "starting_structure": "a calculated one from the Open Quantum Materials Database"}, "values": {"sites": {"Y": {"Vzz_1e21_V_per_m2": 1.35, "asymmetry": 0.0}, "Rh": {"Vzz_1e21_V_per_m2": -2.16, "asymmetry": 0.0}, "Ir": {"Vzz_1e21_V_per_m2": 7.65, "asymmetry": 0.0, "Vzz_axis": "along c", "isotope": "191Ir", "quadrupole_coupling_size_MHz": 151, "highest_NQR_line_MHz": 75.4}, "Ge1": {"Vzz_1e21_V_per_m2": -5.67, "asymmetry": 0.0, "isotope": "73Ge", "quadrupole_coupling_size_MHz": 26.9, "highest_NQR_line_MHz": 4.48}, "Ge2": {"Vzz_1e21_V_per_m2": -5.36, "asymmetry": 0.0, "isotope": "73Ge", "quadrupole_coupling_size_MHz": 25.4, "highest_NQR_line_MHz": 4.24}}}, "ground_state": {"method": "r²SCAN", "program": "dft", "energy_above_hull_meV_per_atom": 37, "magnetic_order": "none"}, "notes_on_the_results": {"notes": ["By Löwdin's projections in the DFT code, Ir's d orbitals hold 8.10 electrons, and dxy + dx²−y² − (dxz + dyz)/2 − dz² is −0.18, with z along the axis of Vzz. These counts move charge from anions to cations, so they compare only between sites with like neighbours, and to about 0.03 electron. A positive imbalance makes Vzz more positive, but uneven p orbitals, which aren't counted, often outweigh it.", "The gradient at Ir is less sure than the known error says.", "At Y, Rh, Ge1 and Ge2, a coarser mesh of k-points may change the gradient by up to a quarter, or by 0.04 × 10²¹ V/m² where it is small."]}, "run_times": {"this_property": ["r²SCAN single point with electric field gradients (10 atoms, 2,250 k-points): 77 s on 4 vCPUs (Intel Xeon).", "r²SCAN single point with electric field gradients on a coarser k-mesh as a check (10 atoms, 1,024 k-points): 48 s on 4 vCPUs (Intel Xeon).", "r²SCAN single point (10 atoms, 486 k-points): 38 s on 4 vCPUs (Intel Xeon).", "Together these used 11 vCPU-minutes."]}}